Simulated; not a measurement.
{"formula": "BiB3O6", "space_group": "P2_1/c", "property": "point defect", "of": {"defect": "Pb on Bi's site"}, "method": {"name": "DD-RSH-CAM supercell at one k-point, with the atoms held where r²SCAN left them after a search in PBEsol, and corrected for its size", "program": "VASP 6.6.1, with our DFT code for the band gap and the permittivities, and pydefect 0.10.1 for the correction", "known_error": "Four deep acceptors' levels were 0.4 to 1.2 eV deeper than measured."}, "notes": ["Charges from +1 to −1 were calculated, in a supercell of 120 atoms whose images lie 8.5 Å apart. There, at one mean-value k-point, away from Γ, VASP relaxed nine defect structures with PBEsol, and then, with r²SCAN, the best at each charge that the defect held. A relaxation stops, often at its first step in the second functional, once it is predicted to gain under 4 meV more in the first or 8 meV in the second, and that gain is counted. One that runs out of steps may have up to 50 meV left. The size correction (after Kumagai and Oba) uses a static permittivity of 11 to 26 by axis.", "VASP then ran DD-RSH-CAM on four of the defect's structures and on the perfect cell, with the atoms held. Those are the states that were stable in r²SCAN or might become so, and the hybrid hasn't tested any other charge. The valence-band top is the perfect cell's highest level, moved by r²SCAN's step from its k-point to the true top, and the gap of 6.1 eV is DD-RSH-CAM's by our DFT code. These values leave out spin–orbit coupling, which narrows the ground state's gap by 0.54 eV. DD-RSH-CAM's share of exact exchange falls from 100% at short range to 25% at long range, which is the inverse of the crystal's electronic permittivity, and is half way between at 0.3 Å.", "Spin–orbit coupling is left out, and could move a level in the 6p shell of Pb by half an eV or more, though hardly one in its 6s shell.", "Only the nearest neighbours are listed, so longer bonds may be left out.", "The remaining notes are on the crystal's structure and ground state.", "With spin–orbit coupling a gap in r²SCAN is usually too narrow, so it needn't be nearer the real one than the gap without."], "caution": "Some of these results are doubtful; see the notes after them.", "values": {"host_band_gap_eV": 6.06, "stable_charges": [1, 0, -1], "transition_levels": [{"charges": "+1/0", "above_valence_band_eV": 0.95, "below_conduction_band_eV": 5.11}, {"charges": "0/-1", "above_valence_band_eV": 1.66, "below_conduction_band_eV": 4.4}]}, "structure": {"cell": {"a": 4.263, "b": 11.713, "c": 7.278, "beta": 91.02}, "sites": [["Bi", "4e", 0.1609, 0.1149, 0.3695], ["B", "4e", 0.2, 0.0926, 0.8687], ["B", "4e", 0.3105, 0.6253, 0.4348], ["B", "4e", 0.319, 0.6614, 0.7941], ["O", "4e", 0.1481, 0.6266, 0.6173], ["O", "4e", 0.1929, 0.5296, 0.3215], ["O", "4e", 0.2117, 0.7223, 0.3246], ["O", "4e", 0.2288, 0.5795, 0.9389], ["O", "4e", 0.3441, 0.1581, 0.7258], ["O", "4e", 0.3559, 0.1162, 0.0411]], "relaxed_in": "r²SCAN", "starting_structure": "a calculated one from the Materials Project"}, "ground_state": {"method": "r²SCAN", "program": "our DFT code", "energy_above_hull_meV_per_atom": 0, "magnetic_order": "none"}, "notes_on_the_results": {"notes": ["As the Fermi level rises through the gap, the defect's charge goes from +1 to 0, then −1. (+1/0) lies 0.95 eV above the valence-band top and 5.11 eV below the conduction-band bottom. (0/−1) lies 1.66 eV above the valence-band top and 4.40 eV below the conduction-band bottom.", "Counting from the valence-band top, the study from r²SCAN's energies, in HSE06's gap of 4.9 eV, has (+1/0) at 0.74 eV; (0/−1) at 1.13 eV. That puts (+1/0) 4.19 eV and (0/−1) 3.81 eV below HSE06's conduction-band bottom.", "At a charge of −1, it has 8 O at 2.40 to 2.89 Å, where Bi had 8 O at 2.23 to 2.97 Å. At a charge of 0, with one unpaired electron and 56% of the atoms' spin on one O and one Pb, it has 5 O at 2.29 to 2.49 Å, where Bi had 5 O at 2.23 to 2.54 Å. At a charge of +1, it has 5 O at 2.24 to 2.46 Å, where Bi had 5 O at 2.23 to 2.54 Å.", "At a charge of +1, DD-RSH-CAM leaves a force of 1.2 eV/Å, net of any in the perfect cell, on an atom, so that state might gain up to some tenths of an eV by relaxing.", "In the study in r²SCAN, the last hole at a charge of +1 is bound hardly more deeply, if at all, than one that traps itself in the perfect crystal, which gains 0.61 eV with its self-interaction avoided. So it may belong or pass to the host, and that charge may not be stable. In our tests on nine oxides of Zn, Cd or main-group metals, DD-RSH-CAM's gap was always wider than the measured one, by 0.7 eV on average. So this gap may be too wide, and levels may lie nearer one edge or both than is given.", "Another form of this crystal is 4 meV per atom lower, so this one may be unstable to a distortion that this supercell can't hold.", "The remaining notes are on the crystal's structure and ground state.", "Without spin–orbit coupling, a wide gap in r²SCAN of an oxide of Bi is typically within about 10% of the measured edge of absorption."]}, "run_times": {"this_property": ["Our DFT code, r²SCAN DFPT permittivity and Born charges with their ground state (40 atoms, 24 k-points, further k-points of its own for the field's response): 27 s on 16 vCPUs (AMD EPYC).", "Our DFT code, RPA@r²SCAN dielectric matrix at one q-point with its ground state (40 atoms, 2 k-points, 1,516 empty bands, 150 eV screening cutoff): 54 s on 16 vCPUs (AMD EPYC).", "Our DFT code, DD-RSH-CAM single point (40 atoms, 20 k-points): 2.1 min on 16 vCPUs (AMD EPYC).", "Our DFT code, DD-RSH-CAM's screened stand-in single point with band energies (40 atoms, 20 k-points, bands at 4 k-points): 3.9 min on 16 vCPUs (AMD EPYC).", "Our DFT code, r²SCAN single point (40 atoms, 24 k-points): 19 s on 4 vCPUs (AMD EPYC).", "Our DFT code, HSE06 single point with band energies (40 atoms, 20 k-points, bands at 4 k-points): 2.9 min on 16 vCPUs (AMD EPYC).", "Our DFT code, r²SCAN single point with band energies (40 atoms, 56 k-points, bands at 4 k-points): 15 s on 16 vCPUs (AMD EPYC).", "Our DFT code, r²SCAN DFPT Γ-point phonons, permittivity and Born charges with their ground state (40 atoms, 24 k-points, further k-points of its own for the field's response): 87 s on 16 vCPUs (AMD EPYC).", "pydefect, finite-size charge corrections, 17 runs: 2 to 6 s each on 4 vCPUs, summing to 58 s.", "Its runs, timed or not, include those on the perfect crystal, and the semilocal search for the defect's structures."]}}